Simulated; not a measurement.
{"formula": "Mg2AuGaSe4", "space_group": "I-42m", "property": "Seebeck coefficient against doping and temperature", "of": {"carriers": "electrons"}, "method": {"name": "Boltzmann equation at a constant relaxation time, on r²SCAN's bands with spin–orbit coupling and without rVV10", "program": "The DFT code and BoltzTraP2 26.3.1", "known_error": "In our only tests with gaps over 1 eV in r²SCAN, on three oxides and TiCoSb, whose gaps reach 2.2 eV, it fell short of all 14 measured coefficients, typically by a third."}, "notes": ["BoltzTraP2 interpolated the bands from 207 k-points that symmetry leaves distinct, and misses further points near the edges by about 1 meV.", "Each mass is that of one parabolic band with as many electrons and the same conductivity or Seebeck coefficient.", "The values without an axis are for grains of all orientations side by side.", "While one sign of carrier conducts, the coefficient depends on how the relaxation time changes with energy, and not on its length. The second set of values has scattering in proportion to the density of states, which in doped crystals missed measurements by more, nearly always falling short, and sometimes had the wrong sign.", "The highest power factor is sought among the dopings of 10¹⁷ to 10²¹ per cm³ that give the coefficient the carriers' own sign, and leave the Fermi level within 0.5 eV of the gap.", "Doping only moves the Fermi level in the static crystal's bands, which is crude at 10²¹ per cm³. Phonon drag and polarons are left out, and whether the crystal can be so doped or so heated isn't calculated.", "The remaining notes are on the crystal's structure and ground state.", "The gap in r²SCAN+rVV10 is typically 20 to 30% too narrow, by our tests."], "caution": "Some of these results are doubtful; see the notes after them.", "structure": {"cell": {"a": 5.939, "c": 11.346}, "sites": [["Mg", "4d", 0, 0.5, 0.25], ["Au", "2a", 0, 0, 0], ["Ga", "2b", 0, 0, 0.5], ["Se", "8i", 0.2343, 0.2343, 0.3778]], "relaxed_in": "r²SCAN+rVV10", "starting_structure": "a calculated one from the Alexandria database"}, "values": {"net_doping_per_cm3": [1e+18, 1e+19, 1e+20, 1e+21], "seebeck_coefficient_microvolt_per_K": {"300 K": [-253, -94, -25, null], "600 K": [-343, -162, -51, null], "900 K": [-400, -212, -77, null]}, "seebeck_coefficient_with_scattering_by_density_of_states_microvolt_per_K": {"300 K": [-203, -58, -7, null], "600 K": [-288, -112, -15, null], "900 K": [-339, -153, -25, null]}, "seebeck_coefficient_by_axis_microvolt_per_K": {"a": {"300 K": [-253, -94, -25, null], "600 K": [-344, -162, -51, null], "900 K": [-400, -212, -77, null]}, "c": {"300 K": [-252, -93, -26, null], "600 K": [-343, -162, -51, null], "900 K": [-400, -212, -78, null]}}, "conductivity_over_relaxation_time_1e18_per_ohm_m_s": {"300 K": [0.18, 1.6, 12, null], "600 K": [0.16, 1.6, 12, null], "900 K": [0.15, 1.5, 11, null]}, "conductivity_over_relaxation_time_by_axis_1e18_per_ohm_m_s": {"a": {"300 K": [0.19, 1.7, 12, null], "600 K": [0.17, 1.6, 12, null], "900 K": [0.16, 1.5, 12, null]}, "c": {"300 K": [0.16, 1.5, 11, null], "600 K": [0.15, 1.4, 11, null], "900 K": [0.14, 1.3, 10, null]}}, "undoped_seebeck_coefficient_microvolt_per_K": {"900 K": -633}, "undoped_seebeck_coefficient_with_scattering_by_density_of_states_microvolt_per_K": {"900 K": -649}, "undoped_seebeck_coefficient_by_axis_microvolt_per_K": {"a": {"900 K": -619}, "c": {"900 K": -665}}, "undoped_conductivity_over_relaxation_time_1e18_per_ohm_m_s": {"900 K": 0.0042}, "undoped_conductivity_over_relaxation_time_by_axis_1e18_per_ohm_m_s": {"a": {"900 K": 0.0045}, "c": {"900 K": 0.0038}}, "undoped_carriers_of_each_sign_per_cm3": {"900 K": 2.7e+16}, "fermi_level_above_the_conduction_band_bottom_eV": {"300 K": [-0.01, 0.1, 0.41, null], "600 K": [-0.07, 0.08, 0.4, null], "900 K": [-0.17, 0.04, 0.39, null]}, "conductivity_mass_in_electron_masses": {"300 K": [0.16, 0.17, 0.24, null], "600 K": [0.17, 0.18, 0.24, null], "900 K": [0.19, 0.19, 0.25, null]}, "seebeck_mass_in_electron_masses": {"300 K": [0.15, 0.15, 0.18, null], "600 K": [0.15, 0.16, 0.19, null], "900 K": [0.16, 0.16, 0.19, null]}, "highest_power_factor_over_relaxation_time_1e10_W_per_m_K2_s": {"300 K": 1.5, "600 K": 4.2, "900 K": 7.5}, "doping_at_that_power_factor_per_cm3": {"300 K": 5e+18, "600 K": 2e+19, "900 K": 3e+19}, "seebeck_coefficient_at_that_power_factor_microvolt_per_K": {"300 K": -134, "600 K": -134, "900 K": -135}, "gap_of_these_bands_eV": 1.33}, "ground_state": {"method": "r²SCAN+rVV10", "program": "dft", "energy_above_hull_meV_per_atom": 77, "magnetic_order": "none"}, "notes_on_the_results": {"notes": ["The bands have a gap of 1.33 eV, against a gap of 1.39 eV without spin–orbit coupling.", "Within 0.3 eV of their bottom, the conduction bands have minima at Γ (one valley).", "The undoped values hang on the gap, and the coefficient above all on the assumption that electrons and holes have the same relaxation time. At 900 K they hold only for a perfect crystal, since a real one's defects can outnumber so few carriers. At 900 K the coefficient can be tens of μV/K off, since the sums count no state over 18 kT from the Fermi level. At 300 and 600 K the gap is too wide for the sums to give them.", "A null Seebeck coefficient at one doping is where the Fermi level would lie over 0.5 eV beyond the gap, which wasn't calculated."]}, "run_times": {"this_property": ["r²SCAN single point, 2 runs (8 atoms): 16 s (75 k-points) and 20 s (200 k-points) on 4 vCPUs (AMD EPYC).", "r²SCAN single point with band energies, 2 runs (8 atoms, 75 k-points): 14 s (bands at 10 k-points) and 21 s (bands at 49 k-points) on 4 vCPUs (AMD EPYC).", "r²SCAN+SOC single point with band energies, 4 runs (8 atoms, 75 k-points): from 5 s (bands at 16 k-points) to 39 s (bands at 70 k-points) on 16 vCPUs, summing to 98 s.", "BoltzTraP2, band interpolation and Boltzmann transport (8 atoms, 10 bands, 207 irreducible k-points): 8 s on 4 vCPUs (AMD EPYC).", "BoltzTraP2, band interpolation and search for valleys (8 atoms, 10 bands, 207 irreducible k-points): 8 s on 4 vCPUs (AMD EPYC).", "Together these used 32 vCPU-minutes."]}}